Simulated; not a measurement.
{"property": "adsorption energy", "adsorbate": "SiH3(NiPr2)", "adsorbate_name": "(diisopropylamino)silane", "adsorbate_formula": "C6H17NSi", "surface": "bare θ-TaN(0001), ending in Ta", "series": ["Adsorption of the monoaminosilanes on bare θ-TaN(0001), ending in Ta, changing the amino group"], "definition": "The energy of the slab with one adsorbate, less those of the relaxed clean slab and the free adsorbate, so that a negative one means binding. It has no zero-point, thermal or spin–orbit term.", "method": "Plane-wave PAW DFT, with a dipole correction and Gaussian smearing of 0.2 eV, extrapolated to none. r²SCAN+rVV10 relaxed the slabs at a cutoff of 570 eV with a shifted 2×2 mesh, and their energies are single points with a shifted 3×3 mesh. rev-vdW-DF2 and vdW-DF2 each relaxed the lowest structure and its references again, with no search of its own (so a looser form may be lower in it) and with the slab scaled to its own lattice, at 510 eV (570 for vdW-DF2). The free adsorbate is in a box, at Γ with 0.01 eV of smearing, relaxed from a conformer that the learned potential OrbMol chose. The DFT code's cutoffs are the middle of a smooth edge, and its single points have its search for lower electronic states. The slab's runs have no spin.", "slab": "The slab was cut from the bulk crystal, with 7 atomic layers, and Ta outermost on both sides. The lowest 3 are held at the bulk's places. Its cell has 48 Ta and 36 N, and one adsorbate on one side, which is 1.12 per nm².", "search": "The learned potential PET-MAD with D3 and another learned potential proposed poses from 240 starts and 48 further moves. DFT took a few steps in 9 trials, and went on to relax 5. The search was for the whole molecule, and didn't look for its reactions, whose products may lie much lower. Starts were put in contact, so a barrier may lie between the gas and a structure here.", "known_errors": "Against 5 measured energies of small molecules on RuO₂, IrO₂ and TiN, r²SCAN+rVV10 failed our check. It missed them by 0.47 eV on average (41% of their mean), mostly binding too strongly. The other methods' errors in the energies were 31% in rev-vdW-DF2, 17% in vdW-DF2 and 36% in RPBE. None of those adsorbates had Si. Against the RPA on its own structures, on Cu, Ru, Mo and TiN, r²SCAN+rVV10 bound molecules more strongly by 0.42 eV on average (44%, in 38 cases), and atoms and radicals by 0.45 eV (12%, in 17). rev-vdW-DF2 did so by 21% and 13%. In 70 random cases, two searches that were at least as thorough as this one differed by over 0.05 eV in five (by up to 1.2 eV, or about 50%), and in a sixth only one of them found a minimum with the molecule whole. So a lower structure is missed in a few per cent or more. In 25 cases, 1.3 to 2 times the area moved the energy by 0.02 eV on average (1%), and 0.19 at most. On ten metallic faces two more held layers moved CO's and O's energies by 0.06 eV on average (2%), and by 0.13 at most.", "notes": ["θ-TaN has the structure of WC, and isn't the usual hexagonal phase, ε. Barrier films are mostly cubic or amorphous.", "The energies here count from a higher, metastable form."], "adsorption_energy_eV": {"r²SCAN+rVV10": -3.73, "rev-vdW-DF2": -3.22, "vdW-DF2": -1.88}, "agreement": "The 3 functionals agree on the sign. They span 1.85 eV, or 50% of r²SCAN+rVV10's value.", "lower_product_from_another_start": {"about": "So in r²SCAN+rVV10 the whole adsorbate is at best metastable. The barrier to this wasn't calculated and may be high, and other products may lie lower.", "binding": "It is split into C6H16NSi (bonded to the surface's Ta) and H (bonded to the surface's Ta). Within the adsorbate 1 Si–H bond opened.", "energy_from_the_same_zero_eV": {"r²SCAN+rVV10": -5.05, "rev-vdW-DF2": -4.45, "vdW-DF2": -3.26}}, "log10_of_the_desorption_rate_per_s": {"about": "Only an estimate, which takes the binding energy for the barrier. Its prefactor of 1e16 per second is assumed, and could be off by two or three powers of ten. Each 0.1 eV of error in the energy is about another, and r²SCAN+rVV10 mostly binds too strongly, so the true rate is probably higher, and may lie outside the range. A reaction may come first.", "150 °C": {"r²SCAN+rVV10": -28, "range_over_the_functionals": [-28, -6]}, "300 °C": {"r²SCAN+rVV10": -17, "range_over_the_functionals": [-17, -1]}}, "in_r²SCAN+rVV10": {"geometry": {"about": "A bond here is a distance within 0.4 Å of the sum of two covalent radii, or 0.3 Å with H.", "binding": "Its Si is bonded to 2 Ta of the surface; 3 of its H are each bonded to 1 Ta of the surface; its N is bonded to 1 Ta of the surface.", "bonds_to_the_surface": {"adsorbate Si (which had bonds to 3 H and 1 N) to surface Ta (which had 3 N among its neighbours)": {"ang": [2.58, 2.58], "bond_index_ICOBI": [0.46, 0.45]}, "adsorbate H (which had bonds to 1 Si) to surface Ta (which had 3 N among its neighbours)": {"ang": [1.86, 1.88], "bond_index_ICOBI": [0.35, 0.33]}, "adsorbate N (which had bonds to 2 C and 1 Si) to surface Ta (which had 3 N among its neighbours)": {"ang": [2.37], "bond_index_ICOBI": [0.42]}, "adsorbate H (which had bonds to 1 C) to surface Ta (which had 3 N among its neighbours)": {"ang": [2.21], "bond_index_ICOBI": [0.08]}}, "height_of_its_lowest_Si_over_the_outermost_Ta_ang": 2.05, "its_most_changed_bonds_free_and_adsorbed_ang": {"Si–H": [[1.484, 1.711], [1.485, 1.7], [1.495, 1.492]], "Si–N": [[1.715, 1.881]], "C–N": [[1.469, 1.519], [1.471, 1.513]]}, "angles_free_and_adsorbed_deg": {"at its bonded N": [[117.0, 118.6, 122.6], [108.7, 110.9, 118.7]]}, "largest_move_in_the_slab_but_for_H_ang": {"Ta": 0.09}, "shortest_distance_to_its_periodic_images_ang": 4.35}, "parts_of_the_energy_eV": {"straining_the_slab": 0.13, "straining_the_adsorbate": 2.47, "between_its_periodic_images_without_the_slab": -0.02, "joining_the_two_in_those_shapes": -6.31}, "rVV10's_term_within_the_whole_eV": -0.91, "bader_charges_e": {"net_on_the_adsorbate's_atoms": -1.11, "at_its_closest_bonds_before_and_after": {"adsorbate Si (which had bonds to 3 H and 1 N)": [2.9, 1.7], "adsorbate H (which had bonds to 1 Si)": [-0.7, -0.62], "adsorbate N (which had bonds to 2 C and 1 Si)": [-1.54, -1.4], "adsorbate H (which had bonds to 1 C)": [-0.01, -0.06]}}, "dipole_of_the_free_adsorbate_debye": 1.41, "work_function_clean_and_covered_eV": [5.23, 3.57], "d_band_centre_of_the_clean_site_from_the_fermi_level_eV": {"Ta": 1.42}, "other_relaxed_structures": [{"binding": "Its Si is bonded to 2 Ta of the surface; 3 of its H are each bonded to 1 Ta of the surface; its N is bonded to 1 Ta of the surface; 1 of its C is bonded to 1 Ta of the surface.", "closest_bonds": ["adsorbate Si (which had bonds to 3 H and 1 N) to surface Ta (which had 3 N among its neighbours), 2.56 Å", "adsorbate Si (which had bonds to 3 H and 1 N) to surface Ta (which had 3 N among its neighbours), 2.58 Å"], "energy_from_the_same_zero_eV": -3.68}], "structure": {"about": "In Å, from the slab's nearest atom, with z along the outward normal.", "cell_ang": [[10.15, 0.0, 0.0], [-5.075, 8.79, 0.0], [0.0, 0.0, 30.0]], "adsorbate": ["Si -0.99 1.22 2.04", "H -1.26 0.63 3.38", "H 0.32 0.14 1.83", "H -2.58 1.79 1.87", "C -0.66 5.26 3.23", "C -1.19 3.86 2.99", "C -1.91 3.36 4.25", "N -0.18 2.88 2.42", "C 1.05 2.90 3.30", "C 1.75 1.56 3.48", "C 2.11 3.93 2.87", "H 0.00 5.31 4.10", "H -0.10 5.67 2.38", "H -1.50 5.93 3.40", "H -1.99 3.93 2.22", "H -1.20 3.16 5.06", "H -2.48 2.46 4.06", "H -2.59 4.14 4.59", "H 0.71 3.20 4.29", "H 2.21 1.19 2.55", "H 1.09 0.78 3.85", "H 2.57 1.70 4.19", "H 1.72 4.91 2.61", "H 2.85 4.05 3.66", "H 2.71 3.48 2.03"], "nearest_atoms_of_the_slab": ["Ta 0.00 0.00 0.00", "Ta -2.57 1.48 0.01", "Ta 2.54 4.41 0.02", "Ta -2.57 4.44 -0.02", "Ta 0.01 2.99 0.06", "Ta -0.02 5.90 -0.03", "Ta 2.57 1.47 -0.02", "Ta 5.08 2.93 -0.02", "Ta 2.52 -1.45 -0.03", "N 0.83 1.49 -1.47", "Ta 0.00 -2.92 -0.03", "N 3.38 2.94 -1.48", "Ta -5.09 0.02 -0.03", "N -1.69 2.94 -1.47", "Ta 2.51 7.30 -0.02", "N 0.84 -1.46 -1.49", "N -4.25 1.48 -1.49", "N -1.70 0.01 -1.47"]}}, "as_the_other_functionals_relaxed_it": {"rev-vdW-DF2": {"lattice_longer_by_percent": 0.3, "bond_from_its_Si_to_Ta_ang": 2.59}, "vdW-DF2": {"lattice_longer_by_percent": 2.7, "binding": "Its Si is bonded to 3 Ta of the surface; 2 of its H are each bonded to 1 Ta of the surface; its N is bonded to 1 Ta of the surface.", "bond_from_its_Si_to_Ta_ang": 2.65}}, "orbital_levels_from_the_vacuum_eV": {"about": "An empty level within 1.2 eV of the vacuum is left out.", "r²SCAN+rVV10": {"free_adsorbate": {"highest_filled": -5.15}}}, "runs_below": "They are those on the slab with its adsorbate, and any that ran out of memory. The references' had like inputs, and are left out with their warnings. The first steps were stopped after six on purpose, which the DFT code can call a failure.", "run_times": ["relaxations with a learned potential, and not DFT (109 atoms): 30 s on one shared H100.", "search for poses with the learned potential PET-MAD-S 1.6.0 and D3 (109 atoms): 1,492 s on 16 vCPUs (AMD EPYC).", "r²SCAN+rVV10 first steps from several poses in the DFT code, 3 runs (109 atoms): 793 to 2,829 s each on 8 vCPUs (Intel Xeon).", "r²SCAN+rVV10 relaxation, 4 runs (109 atoms): 154 to 1,155 s each on 8 vCPUs (AMD EPYC, Intel Xeon).", "run in the DFT code that needed more memory, 2 runs: 762 to 1,295 s each on 8 vCPUs (AMD EPYC, Intel Xeon).", "r²SCAN+rVV10 single point (109 atoms): 804 s on 16 vCPUs (Intel Xeon).", "r²SCAN+rVV10 single point, 2 runs (109 atoms): 1,007 to 1,202 s each on 8 vCPUs (AMD EPYC, Intel Xeon).", "rev-vdW-DF2 relaxation, 2 runs (109 atoms): 302 to 1,080 s each on 8 vCPUs (AMD EPYC, Intel Xeon).", "rev-vdW-DF2 single point, 2 runs (109 atoms): 222 to 328 s each on 8 vCPUs (Intel Xeon).", "vdW-DF2 relaxation, 2 runs (109 atoms): 830 to 977 s each on 8 vCPUs (AMD EPYC).", "vdW-DF2 single point, 2 runs (109 atoms): 389 to 392 s each on 8 vCPUs (Intel Xeon)."]}